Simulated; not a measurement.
{"formula": "LaRu4P12", "space_group": "Im-3", "property": "relaxed structure and ground state", "method": {"name": "r²SCANh", "program": "dft", "in_general": "The crystal is relaxed with density functional theory in a plane-wave PAW code, using r²SCANh, a hybrid of r²SCAN with a tenth of exact exchange, with spin. DFT starts from a learned potential's guess (PET-MAD or PET-OMat) where that lies near the starting structure, and from the starting structure too where the guess goes far. A few collinear magnetic orders are tried wherever a moment survives, and the relaxation keeps the starting symmetry unless such an order lowers it. All this is at 0 K, for perfectly ordered crystals, without zero-point energy, spin–orbit coupling, a Hubbard U or long-range dispersion forces. Here r²SCAN relaxes each crystal first and searches its magnetic orders. r²SCANh then relaxes it again on a coarser k-mesh, and its energy is corrected to the usual mesh by the change that r²SCAN shows between the two. That leaves an error of about 2 meV per atom in an insulator, and up to 20 in a metal. Where both functionals give a crystal no moments and a gap of over 0.15 eV, and r²SCAN shows that the coarser mesh displaces its structure, that is corrected in the same way."}, "notes": ["r²SCANh began from r²SCAN's result, and ran on a coarser k-mesh. Its energy is corrected to the usual mesh by the change that r²SCAN shows between the two, which in a metal leaves it uncertain by 5 to 20 meV per atom."], "values": {"volume_Å3_per_atom": 15.39, "density_g_per_cm3": 5.81, "formation_energy_eV_per_atom": -0.828, "band_gap_eV": 0.0, "magnetic_order": "ferromagnetic", "net_spin_moment_μB_per_formula_unit": 0.56, "largest_atomic_spin_moment_μB": 0.02}, "structure": {"cell": {"a": 8.058}, "sites": [["La", "2a", 0, 0, 0], ["Ru", "8c", 0.25, 0.25, 0.25], ["P", "24g", 0, 0.1439, 0.3586]], "relaxed_in": "r²SCANh", "starting_structure": "a calculated one from the Materials Project", "before_relaxation": {"space_group": "Im-3", "cell": {"a": 8.08}, "sites": [["La", "2a", 0, 0, 0], ["Ru", "8c", 0.25, 0.25, 0.25], ["P", "24g", 0, 0.1437, 0.3586]]}}, "notes_on_the_results": {"notes": ["Relaxed LaRu₄P₁₂: space group Im-3, 17 atoms in the primitive cell, 15.39 Å³ per atom, 5.81 g/cm³", "Neighbours: La has 12 P at 3.11 Å and 8 Ru at 3.49 Å. Ru has 6 P at 2.36 Å and 2 La at 3.49 Å [RuP₆ octahedron, angles 82 to 98°]. P has 2 P at 2.28 and 2.32 Å, 2 Ru at 2.36 Å and 1 La at 3.11 Å.", "Formation energy: −0.828 eV per atom, from double hcp La (space group P6_3/mmc), hcp Ru (space group P6_3/mmc) and black P (space group Cmce; measured enthalpies usually start from red P or else from white P, which lies higher).", "Magnetism: ferromagnetic, with a net moment of 0.56 μB per formula unit (μ₀M = 0.025 T). It lies between the atoms. r²SCAN gives smaller moments or none. These came from a start with parallel high spins in r²SCANh. Opposed spins of that size weren't tried, so they may lie lower.", "r²SCAN had relaxed the crystal to 15.54 Å³ per atom.", "Band gap (r²SCANh): none, so it is a metal."]}, "run_times": {"this_calculation": ["r²SCAN single point, 7 runs (17 atoms): from 4 s (4×4×4 k-mesh) to 9 s (7×7×7 k-mesh) on 4 vCPUs (AMD EPYC), summing to 47 s.", "r²SCAN single point (17 atoms, 7×7×7 k-mesh, spin-polarised): 6 s on 16 vCPUs (AMD EPYC).", "r²SCAN relaxation (17 atoms, 6×6×6 k-mesh, 4 steps): 9 s on 16 vCPUs (Intel Xeon).", "r²SCANh single point, 3 runs (17 atoms, 4×4×4 k-mesh): from 72 s to 4.1 min (spin-polarised) on 16 vCPUs, summing to 7.5 min.", "r²SCANh relaxation, 2 runs (17 atoms, 4×4×4 k-mesh, 4 steps): 2.0 min and 4.0 min (spin-polarised) on 16 vCPUs (AMD EPYC).", "Together these used 3.7 vCPU-hours."]}}